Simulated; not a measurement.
{"formula": "Fe2NiPd", "space_group": "I4/mmm", "property": "magnetocrystalline anisotropy and orbital moments", "method": {"name": "r²SCAN with spin–orbit coupling, in the projected form, by second variation, summed by tetrahedra", "program": "dft", "known_error": "On 20 ferromagnetic metals in our tests, given their measured structures and orders, it had the measured easy direction for 16 and the anisotropy constant within a factor of two for 10, but another order can reverse its sign. r²SCAN has no unique form for spins that can tilt. On 60 random magnets with small cells, in the DFT code but with smearing, older PAW data and coarser k-meshes, the spin–orbit part in its multicollinear form, which we trust less, differed from the projected form's by a median of 21%, and had the other sign for 6. In the projected form, second variation came within 10% of self-consistent runs for 56 of the 58 of those that had both."}, "notes": ["The anisotropy field is 2K/M, the magnetic hardness is √(K/μ₀M²), and the bound on the energy product is for a coercivity as large as that field.", "The anisotropy is for 0 K, and includes the dipolar energy. We haven't tested the orbital moments against measurements.", "The remaining notes are on the crystal's structure and ground state.", "r²SCAN puts the magnetic metals Cr, Fe and Co too low in energy beside many of their compounds, so one that has been made can seem unstable, most of all where that element is among its competing phases.", "r²SCAN can give a metal moments that are too large, or that the real one lacks, and can choose the wrong order."], "structure": {"cell": {"a": 3.671, "c": 7.4}, "sites": [["Fe", "4d", 0, 0.5, 0.25], ["Ni", "2a", 0, 0, 0], ["Pd", "2b", 0, 0, 0.5]], "relaxed_in": "r²SCAN", "starting_structure": "a calculated one from the Alexandria database"}, "values": {"anisotropy_constant_MJ_per_m3": 0.48, "anisotropy_energy_meV_per_magnetic_atom": 0.049, "easy_axis": "c", "direction_is_clear_of_the_k_point_error": true, "anisotropy_field_T": 0.73, "magnetic_hardness_parameter": 0.47, "bound_on_the_energy_product_kJ_per_m3": 528, "spin_magnetisation_T": 1.64, "orbital_moments_μB": {"spins along c": {"Fe": 0.058, "Ni": 0.047, "Pd": 0.028}, "spins along a": {"Fe": 0.052, "Ni": 0.052, "Pd": 0.029}}}, "ground_state": {"method": "r²SCAN", "program": "dft", "energy_above_hull_meV_per_atom": 30, "magnetic_order": "ferromagnetic"}, "notes_on_the_results": {"notes": ["Spin–orbit coupling is added to the collinear state by second variation. In r²SCAN the spin moments within atomic spheres are Fe 3.11, Ni 0.83, Pd 0.33 μB. The magnetic atoms are taken to be those of Fe and Ni.", "The easy axis is c. Spins at right angles to it, along a, cost 0.049 meV per magnetic atom more, so K = 0.48 MJ/m³, to within about 0.05 from the k-points and how they are summed.", "In meV per magnetic atom, the energy along a less that along c is made of +0.075 from spin–orbit coupling in second variation with smearing, +0.003 from removing the smearing and −0.029 from the dipolar fields between the atoms (without a sample's shape). Half the change in each element's spin–orbit energy is Fe +0.067, Ni −0.016, Pd +0.020. That splits what two elements cause together equally between them, and would add up to the first part if second order were exact.", "Orbital moments are means over a site's atoms, projected on orthogonalised (Löwdin) atomic orbitals, in second variation, and positive where parallel to the atom's spin.", "The dipolar part is summed over the spin density of the run without spin–orbit coupling. It leaves out each atom's field on itself, taking an atom to be all the points that lie nearest to it. With touching spheres as the atoms, it would be −0.028 meV per magnetic atom, in place of −0.029.", "In its projected form, r²SCAN sees the spin density only along the direction that is being tested, so a tilt of the spins away from that direction has no exchange field.", "The finest k-mesh has 6,912 points. The directions' energies are summed on it by tetrahedra, which have no smearing but converge more slowly with the k-mesh. The density, the spin and orbital moments and the elements' shares have a Gaussian smearing of 0.1 eV. The PAW data and the cutoff, of 561 eV, are the defaults of the DFT code."]}, "run_times": {"this_property": ["r²SCAN single point (4 atoms, 864 k-points, spin-polarised): 14 s on 4 vCPUs (Intel Xeon).", "NumPy and SciPy, dipolar sum over the spin density: 2 s on 4 vCPUs (Intel Xeon).", "r²SCAN single point with force-theorem magnetic anisotropy, continued from the converged state (4 atoms, 864 k-points, 6,912-point k-mesh for the non-self-consistent bands, spin-polarised): 95 s on 4 vCPUs (Intel Xeon).", "Together these used 7.4 vCPU-minutes."]}}